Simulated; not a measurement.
{"formula": "NiSeCl", "space_group": "Pmmn", "property": "altermagnetism and spin splitting", "method": {"name": "r²SCAN+rVV10", "program": "dft", "known_error": "Its classing of a given order agreed with a second analysis for all 137 antiferromagnets in our tests, so it is as sure as the calculated order and structure."}, "notes": ["These values belong to the calculated collinear order, which may well not be the real one, and another order would have others.", "The remaining notes are on the crystal's structure and ground state.", "Without a U, r²SCAN+rVV10 can turn an insulating oxide or halide with moments into a metal.", "r²SCAN+rVV10 can give a metal moments that are too large, or that the real one lacks, and can choose the wrong order."], "structure": {"origin_choice": 2, "cell": {"a": 3.309, "b": 5.08, "c": 6.843}, "sites": [["Ni", "2a", 0.25, 0.25, 0.1359], ["Se", "2b", 0.25, 0.75, 0.104], ["Cl", "2b", 0.25, 0.75, 0.6385]], "relaxed_in": "r²SCAN+rVV10", "starting_structure": "a calculated one, made by putting other elements into a structure from the Materials Project or the Crystallography Open Database and relaxing it with the learned potential PET-OMat"}, "values": {"is_altermagnet": false, "largest_spin_moment_within_a_sphere_μB": 0.52}, "ground_state": {"method": "r²SCAN+rVV10", "program": "dft", "energy_above_hull_meV_per_atom": 117, "magnetic_order": "antiferromagnetic"}, "notes_on_the_results": {"notes": ["In the calculated order, spins are opposed in all of the Ni–Ni pairs at 3.31 Å and in half at 3.56 Å. The real crystal's pattern can be another.", "It isn't an altermagnet, since a translation takes one spin's atoms to the other's, which makes the two spins' bands the same at every k-point. None of the orders that were searched is one."]}}